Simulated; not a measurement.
{"material": "amorphous SiO₂/largely crystalline HfO₂ with an oxide layer of U, at 3.6×10¹⁴ cations/cm²", "family": "thinner and thicker dipole layers between amorphous silica and largely crystalline hafnia", "design": {"dopant": "U", "codopant": null, "share": 50, "cations": 4}, "added_cations_1e14_per_cm2": {"U": 3.63}, "method": "Learned potentials made this structure. NEP89 quenched the two films, and PET-MAD relaxed them, and then, with every mass set to 25 u, melted the middle of the stack at 5000 K, held it at 3200 K for 4.5 ps, cooled it to 1400 K in 9 ps and then to 100 K, and relaxed it. r²SCAN at 500 eV (PAW, Γ point, dipole correction) then relaxed it for up to 12 steps, towards 0.12 eV/Å. Atoms tagged 0 stayed where the potentials put them, and those tagged 2 moved as one body. The undoped stacks' and crystalline oxides' values were calculated beforehand in the DFT code, with the same PAW files. A threshold shift is the vacuum step of a blank, which is the same stack with a layer of HfO₂, less this stack's. The blank's layer has as many cations as this one. What HSE06 adds to the blank is taken from a blank with eight. No cell was tested for whether bonds still join the silica to the hafnia.", "check_against_measurements": "At this dose the method failed its check. With La, Al and Y, mean shifts from the blank were 0.165 V off, where predicting no shift gives 0.166, though the three came out in the measured order. From the stack with no layer, which wasn't the check's zero, they were 0.05 V off. The measured values were interpolated or scaled from other doses, and the other elements and quantities are unchecked at this one. No measured shift was compared for U.", "limits": "There is no silicon channel, gate metal or fixed charge, and the layer was put at the interface by hand. The potentials have no explicit long-range electrostatics. PET-MAD's energies favour large dipoles more than r²SCAN's do, so it probably exaggerates differences between layers. The slab's free faces can set its gap. The melt's height is fixed by an assumed volume for each oxide, which the added thickness mostly repeats.", "note": "This is one small glass. Its step scatters from glass to glass by 0.6 to 1.2 V, depending on the layer, so only the mean of many is a prediction. A state's shares are as the DFT code divides it among the atoms, and another division would give other shares.", "zero_of_the_shifts": "The blank only adds HfO₂ to HfO₂, which should shift nothing, yet its vacuum step lies 0.21 ± 0.05 V from that of the stack with no layer, for an unknown cause. So the zero of these shifts is unsure by about that much, and those from the blank were mostly more negative than the measured ones.", "threshold_shift_of_all_cells_V": {"mean": -0.295, "standard_error": 0.068, "cells": 122, "mean_from_the_stack_with_no_layer": -0.094}, "r2SCAN": {"vacuum_step_hafnia_less_silica_eV": -0.979, "slab_gap_eV": 1.635, "highest_filled_state_shares": {"O": 0.94, "Si": 0.0, "Hf": 0.06, "U": 0.0}, "lowest_empty_state_shares": {"O": 0.12, "Si": 0.0, "Hf": 0.0, "U": 0.88}, "threshold_shift_V": -0.591, "largest_force_left_eV_per_angstrom": 0.056, "dopants": {"U": {"effective_coordination_number": 5.07, "oxygen_bond_angstrom": 2.043, "share_of_its_oxygens_on_Si": 0.11, "share_of_its_oxygens_on_Hf": 0.63}}, "Si_O_Si_bridges": 46, "oxygens_on_one_Si": 4, "O_O_bonds": 0}, "structure_from_the_learned_potentials": {"cell_angstrom": [10.5, 10.5, 28.0], "elements": "O O O O O Si Si O O O O O O O Si O O Si O O O Si Si Si Si O O Si O O O Si O Si O O O O O O O Si O O O Si O Si O O Si Si O O Si O Si O O Si Si O O O Si O Si O O Si O Si Hf Hf Hf Hf Hf O O O O Hf O O Hf O Hf Hf Hf O O O O Hf O Hf O O O O O O O O O O O O O O O Hf Hf O Hf O Hf O O O Hf O Hf O O O O Hf O Hf O Hf Hf Hf O O O O O O O O O Hf U O O O U O U O O O O U O O O O", "tags": "1110111100111110000111101000101100000110110110000100000100101100011000012121212121222121221112221112222122112112122122121111221111112122122122111111111111111111", "positions_angstrom": [[3.423, 8.523, 12.252], [2.578, 7.443, 10.093], [2.07, 4.646, 9.825], [6.349, 4.383, 5.515], [6.931, 9.137, 8.844], [3.24, 7.03, 11.532], [1.673, 4.547, 11.398], [4.624, 6.16, 11.554], [3.03, 7.819, 5.868], [0.044, 4.913, 8.246], [0.016, 0.245, 9.815], [9.035, 6.243, 15.868], [9.119, 10.204, 11.98], [6.885, 4.827, 11.228], [2.839, 9.994, 11.742], [4.617, 9.996, 6.036], [5.6, 1.878, 5.522], [1.66, 4.864, 8.302], [2.139, 3.711, 7.27], [2.168, 5.928, 12.116], [7.15, 8.557, 11.541], [7.615, 3.511, 10.589], [2.492, 8.775, 9.163], [7.954, 4.515, 5.78], [5.534, 4.916, 12.148], [3.749, 8.804, 8.217], [10.024, 2.492, 7.201], [2.183, 3.877, 5.649], [6.539, 2.709, 9.717], [4.959, 3.397, 7.595], [1.273, 10.061, 12.16], [9.758, 3.122, 12.449], [3.728, 3.622, 5.219], [8.817, 10.15, 5.916], [9.662, 0.844, 5.184], [1.021, 2.878, 5.054], [1.15, 9.013, 8.214], [4.044, 2.197, 9.839], [7.036, 6.868, 9.472], [2.187, 6.271, 7.707], [0.103, 4.341, 11.752], [3.788, 2.381, 11.447], [5.723, 0.973, 7.994], [9.31, 8.504, 9.669], [2.78, 10.03, 10.13], [6.803, 7.678, 8.067], [1.872, 5.429, 5.24], [10.202, 9.527, 8.698], [5.679, 7.827, 6.898], [1.216, 5.089, 16.982], [5.149, 3.364, 5.967], [10.038, 2.383, 5.573], [9.385, 9.998, 7.417], [8.171, 4.303, 7.395], [5.798, 0.552, 6.412], [3.651, 0.875, 12.136], [9.48, 3.697, 8.143], [8.848, 3.365, 5.033], [0.121, 1.771, 12.182], [4.233, 8.568, 6.702], [7.699, 8.322, 10.069], [8.953, 3.475, 9.642], [7.244, 10.468, 6.032], [8.555, 5.945, 5.263], [9.135, 7.288, 5.982], [2.431, 3.184, 11.83], [5.288, 2.316, 8.788], [8.223, 7.359, 7.341], [0.26, 7.228, 6.16], [1.817, 6.752, 6.196], [8.934, 8.699, 5.181], [10.494, 0.305, 11.454], [1.136, 1.206, 22.53], [7.868, 2.647, 17.545], [3.73, 2.957, 21.445], [5.276, 4.743, 18.808], [8.978, 6.456, 21.422], [4.022, 3.082, 19.354], [2.614, 4.705, 21.15], [4.332, 2.68, 15.099], [7.859, 4.707, 21.138], [2.9, 9.93, 17.34], [5.101, 2.961, 22.919], [7.543, 9.951, 22.955], [6.395, 1.205, 22.542], [6.392, 9.932, 15.276], [3.731, 6.458, 21.443], [0.153, 1.109, 18.792], [8.976, 9.956, 21.421], [2.287, 2.954, 22.966], [3.862, 8.087, 17.355], [1.169, 2.846, 18.836], [0.44, 9.56, 14.784], [6.396, 4.706, 22.539], [10.345, 2.956, 22.897], [1.14, 4.704, 22.532], [0.683, 6.319, 14.545], [3.91, 6.392, 19.289], [8.902, 0.726, 14.565], [5.14, 1.213, 20.96], [5.141, 8.207, 20.959], [7.544, 6.457, 22.953], [2.286, 6.457, 22.959], [6.727, 5.023, 17.046], [7.86, 8.206, 21.135], [10.387, 1.21, 20.94], [9.367, 4.088, 17.128], [1.384, 8.024, 16.988], [10.388, 8.21, 20.942], [9.421, 1.358, 17.165], [6.779, 2.77, 15.712], [6.397, 8.204, 22.537], [10.419, 4.665, 15.495], [7.544, 2.958, 22.955], [1.139, 8.208, 22.53], [1.104, 2.848, 15.48], [3.729, 9.96, 21.442], [5.1, 9.96, 22.914], [9.339, 8.338, 17.209], [2.285, 9.957, 22.963], [7.842, 6.715, 17.667], [4.276, 9.949, 19.205], [5.239, 8.067, 18.84], [6.707, 8.302, 17.595], [10.346, 6.458, 22.897], [5.1, 6.458, 22.919], [6.443, 6.372, 19.189], [5.501, 4.336, 15.544], [9.184, 6.492, 19.166], [0.14, 4.485, 18.784], [6.48, 3.108, 18.925], [0.115, 8.296, 18.845], [8.977, 2.957, 21.422], [5.142, 1.444, 18.886], [2.612, 1.209, 21.147], [10.388, 4.705, 20.944], [9.141, 2.877, 19.312], [2.615, 8.21, 21.149], [5.138, 4.711, 20.959], [1.238, 6.441, 19.109], [10.344, 9.962, 22.896], [7.859, 1.206, 21.144], [1.282, 0.587, 16.731], [2.604, 6.422, 17.644], [0.074, 1.263, 15.247], [3.958, 1.162, 17.321], [9.648, 3.433, 14.03], [8.264, 2.829, 11.909], [7.538, 9.779, 13.303], [8.512, 8.32, 14.029], [10.253, 7.873, 15.406], [1.457, 9.903, 18.892], [6.566, 1.001, 17.555], [5.728, 5.151, 13.751], [4.922, 3.384, 12.033], [5.27, 0.978, 15.43], [9.409, 9.948, 19.364], [3.732, 10.186, 15.376], [4.155, 5.029, 17.001], [6.378, 0.691, 13.043]]}, "structure_after_r2SCAN": {"cell_angstrom": [10.5, 10.5, 28.0], "elements": "O O O O O Si Si O O O O O O O Si O O Si O O O Si Si Si Si O O Si O O O Si O Si O O O O O O O Si O O O Si O Si O O Si Si O O Si O Si O O Si Si O O O Si O Si O O Si O Si Hf Hf Hf Hf Hf O O O O Hf O O Hf O Hf Hf Hf O O O O Hf O Hf O O O O O O O O O O O O O O O Hf Hf O Hf O Hf O O O Hf O Hf O O O O Hf O Hf O Hf Hf Hf O O O O O O O O O Hf U O O O U O U O O O O U O O O O", "tags": "1110111100111110000111101000101100000110110110000100000100101100011000012121212121222121221112221112222122112112122122121111221111112122122122111111111111111111", "positions_angstrom": [[3.431, 8.545, 12.237], [2.634, 7.448, 10.078], [2.059, 4.633, 9.827], [6.349, 4.383, 5.515], [6.954, 9.1, 8.908], [3.287, 7.049, 11.522], [1.696, 4.572, 11.408], [4.674, 6.179, 11.603], [3.03, 7.819, 5.868], [0.044, 4.913, 8.246], [0.028, 0.254, 9.759], [9.542, 5.942, 15.661], [9.124, 10.232, 11.895], [6.914, 4.83, 11.148], [2.852, 10.014, 11.731], [4.617, 9.996, 6.036], [5.6, 1.878, 5.522], [1.66, 4.864, 8.302], [2.139, 3.711, 7.27], [2.197, 5.966, 12.078], [7.326, 8.325, 11.585], [7.66, 3.488, 10.602], [2.49, 8.78, 9.156], [7.954, 4.515, 5.78], [5.609, 4.917, 12.119], [3.749, 8.804, 8.217], [10.024, 2.492, 7.201], [2.183, 3.877, 5.649], [6.584, 2.66, 9.74], [4.959, 3.397, 7.595], [1.275, 10.096, 12.159], [9.839, 3.095, 12.474], [3.728, 3.622, 5.219], [8.817, 10.15, 5.916], [9.662, 0.844, 5.184], [1.021, 2.878, 5.054], [1.15, 9.013, 8.214], [4.065, 2.218, 9.844], [7.047, 6.807, 9.429], [2.187, 6.271, 7.707], [0.14, 4.381, 11.843], [3.814, 2.405, 11.453], [5.723, 0.973, 7.994], [9.358, 8.459, 9.655], [2.757, 10.041, 10.123], [6.803, 7.678, 8.067], [1.872, 5.429, 5.24], [10.202, 9.527, 8.698], [5.679, 7.827, 6.898], [1.807, 4.647, 16.929], [5.149, 3.364, 5.967], [10.038, 2.383, 5.573], [9.385, 9.998, 7.417], [8.171, 4.303, 7.395], [5.798, 0.552, 6.412], [3.662, 0.892, 12.126], [9.48, 3.697, 8.143], [8.848, 3.365, 5.033], [0.171, 1.803, 11.986], [4.233, 8.568, 6.702], [7.763, 8.212, 10.061], [8.991, 3.431, 9.652], [7.244, 10.468, 6.032], [8.555, 5.945, 5.263], [9.135, 7.288, 5.982], [2.47, 3.222, 11.862], [5.315, 2.323, 8.796], [8.223, 7.359, 7.341], [0.26, 7.228, 6.16], [1.817, 6.752, 6.196], [8.934, 8.699, 5.181], [10.515, 0.317, 11.38], [1.672, 0.852, 22.408], [8.301, 2.504, 17.374], [4.267, 2.602, 21.323], [5.797, 4.38, 18.708], [9.515, 6.102, 21.3], [4.548, 2.732, 19.213], [3.151, 4.351, 21.028], [4.738, 2.465, 15.009], [8.396, 4.353, 21.016], [3.355, 9.607, 17.289], [5.638, 2.606, 22.797], [8.08, 9.596, 22.833], [6.932, 0.85, 22.42], [6.861, 9.522, 15.2], [4.268, 6.104, 21.321], [0.584, 0.817, 18.64], [9.513, 9.602, 21.299], [2.824, 2.6, 22.844], [4.327, 7.787, 17.256], [1.69, 2.477, 18.758], [1.081, 9.204, 14.714], [6.932, 4.352, 22.417], [10.882, 2.602, 22.775], [1.677, 4.35, 22.41], [1.307, 5.986, 14.596], [4.446, 6.048, 19.158], [9.388, 0.246, 14.54], [5.677, 0.858, 20.838], [5.678, 7.852, 20.836], [8.081, 6.102, 22.831], [2.823, 6.102, 22.837], [7.283, 4.519, 16.955], [8.397, 7.851, 21.012], [10.924, 0.855, 20.818], [9.869, 3.938, 17.098], [1.834, 7.677, 16.891], [10.925, 7.856, 20.82], [9.897, 1.236, 16.909], [7.183, 2.441, 15.498], [6.934, 7.85, 22.415], [10.977, 4.349, 15.45], [8.08, 2.603, 22.833], [1.676, 7.853, 22.408], [1.605, 2.495, 15.243], [4.266, 9.605, 21.32], [5.636, 9.605, 22.792], [9.817, 7.967, 17.087], [2.822, 9.603, 22.841], [8.38, 6.302, 17.553], [4.824, 9.606, 19.071], [5.758, 7.704, 18.703], [7.197, 7.849, 17.409], [10.883, 6.103, 22.774], [5.636, 6.104, 22.796], [6.986, 5.994, 19.055], [5.904, 4.044, 15.388], [9.717, 6.172, 19.055], [0.704, 4.139, 18.71], [7.017, 2.75, 18.88], [0.614, 7.959, 18.733], [9.514, 2.603, 21.3], [5.66, 1.106, 18.784], [3.149, 0.854, 21.025], [10.925, 4.35, 20.822], [9.66, 2.505, 19.155], [3.152, 7.856, 21.027], [5.675, 4.357, 20.837], [1.779, 6.097, 19.01], [10.88, 9.608, 22.774], [8.396, 0.852, 21.022], [1.666, 0.27, 16.707], [3.107, 6.092, 17.535], [0.54, 0.928, 15.114], [4.418, 0.841, 17.238], [9.932, 3.167, 14.092], [8.305, 2.918, 11.991], [7.833, 9.464, 13.343], [9.057, 8.049, 13.85], [10.735, 7.572, 15.27], [1.978, 9.555, 18.82], [7.018, 0.768, 17.333], [5.952, 5.086, 13.704], [4.964, 3.401, 12.019], [5.71, 0.72, 15.386], [9.91, 9.615, 19.201], [4.209, 9.942, 15.273], [4.708, 4.769, 16.889], [6.598, 0.417, 13.212]]}, "run_times": ["melt and quench of 2 cells with the learned potential PET-MAD, 64 runs (160 atoms): 1,976 to 4,891 s each on 4 vCPUs (AMD EPYC, Intel Xeon).", "r²SCAN relaxation, 128 runs (160 atoms): 357 to 4,882 s each on 16 vCPUs (AMD EPYC, Intel Xeon).", "HSE06 single point, 4 runs (160 atoms): 571 to 777 s each on 16 vCPUs (AMD EPYC)."]}